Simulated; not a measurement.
{"formula": "HgAs2O6", "space_group": "P-31m", "property": "Seebeck coefficient against doping and temperature", "of": {"carriers": "electrons"}, "method": {"name": "Boltzmann equation at a constant relaxation time, on HSE06's bands with spin–orbit coupling, as our own script fitted them to its levels and r²SCAN's", "program": "The DFT code and BoltzTraP2 26.3.1", "known_error": "In our only tests with gaps over 1 eV in r²SCAN, on three oxides and TiCoSb, whose gaps reach 2.2 eV, it fell short of all 14 measured coefficients, typically by a third."}, "notes": ["BoltzTraP2 interpolated the bands from 275 k-points that symmetry leaves distinct, and misses further points near the edges by about 1 meV.", "Each mass is that of one parabolic band with as many electrons and the same conductivity or Seebeck coefficient.", "The values without an axis are for grains of all orientations side by side.", "While one sign of carrier conducts, the coefficient depends on how the relaxation time changes with energy, and not on its length. The second set of values has scattering in proportion to the density of states, which in doped crystals missed measurements by more, nearly always falling short, and sometimes had the wrong sign.", "The highest power factor is sought among the dopings of 10¹⁷ to 10²¹ per cm³ that give the coefficient the carriers' own sign, and leave the Fermi level within 0.5 eV of the gap.", "Doping only moves the Fermi level in the static crystal's bands, which is crude at 10²¹ per cm³. Phonon drag and polarons are left out, and whether the crystal can be so doped or so heated isn't calculated.", "The remaining notes are on the crystal's structure and ground state.", "The gap in r²SCAN is typically 20 to 30% too narrow, by our tests."], "caution": "Some of these results are doubtful; see the notes after them.", "values": {"net_doping_per_cm3": [1e+18, 1e+19, 1e+20, 1e+21], "seebeck_coefficient_microvolt_per_K": {"300 K": [-313, -136, -35, null], "600 K": [-403, -212, -69, null], "900 K": [-456, -262, -99, null]}, "seebeck_coefficient_with_scattering_by_density_of_states_microvolt_per_K": {"300 K": [-265, -99, -19, null], "600 K": [-354, -168, -40, null], "900 K": [-406, -214, -62, null]}, "seebeck_coefficient_by_axis_microvolt_per_K": {"a": {"300 K": [-313, -135, -35, null], "600 K": [-402, -212, -69, null], "900 K": [-456, -262, -99, null]}, "c": {"300 K": [-313, -136, -35, null], "600 K": [-403, -213, -69, null], "900 K": [-457, -263, -100, null]}}, "conductivity_over_relaxation_time_1e18_per_ohm_m_s": {"300 K": [0.11, 1.1, 10, null], "600 K": [0.11, 1.1, 10, null], "900 K": [0.11, 1.1, 9.8, null]}, "conductivity_over_relaxation_time_by_axis_1e18_per_ohm_m_s": {"a": {"300 K": [0.12, 1.1, 10, null], "600 K": [0.11, 1.1, 10, null], "900 K": [0.11, 1.1, 10, null]}, "c": {"300 K": [0.11, 1.1, 9.9, null], "600 K": [0.11, 1.1, 9.8, null], "900 K": [0.1, 1.0, 9.6, null]}}, "fermi_level_above_the_conduction_band_bottom_eV": {"300 K": [-0.03, 0.06, 0.3, null], "600 K": [-0.11, 0.03, 0.29, null], "900 K": [-0.22, -0.02, 0.28, null]}, "conductivity_mass_in_electron_masses": {"300 K": [0.25, 0.25, 0.28, null], "600 K": [0.26, 0.26, 0.28, null], "900 K": [0.26, 0.27, 0.29, null]}, "seebeck_mass_in_electron_masses": {"300 K": [0.24, 0.25, 0.25, null], "600 K": [0.25, 0.25, 0.25, null], "900 K": [0.25, 0.25, 0.26, null]}, "highest_power_factor_over_relaxation_time_1e10_W_per_m_K2_s": {"300 K": 2.0, "600 K": 5.7, "900 K": 10}, "doping_at_that_power_factor_per_cm3": {"300 K": 1e+19, "600 K": 3e+19, "900 K": 5e+19}, "seebeck_coefficient_at_that_power_factor_microvolt_per_K": {"300 K": -128, "600 K": -135, "900 K": -136}, "gap_of_these_bands_eV": 2.54}, "structure": {"cell": {"a": 4.87, "c": 5.039}, "sites": [["Hg", "1a", 0, 0, 0], ["As", "2d", "1/3", "2/3", 0.5], ["O", "6k", 0.379, 0, 0.2968]], "relaxed_in": "r²SCAN", "starting_structure": "a measured one from the Crystallography Open Database"}, "ground_state": {"method": "r²SCAN", "program": "dft", "energy_above_hull_meV_per_atom": 0, "magnetic_order": "none"}, "notes_on_the_results": {"notes": ["The bands are r²SCAN's, corrected by a fit to HSE06's own levels at 43 k-points. Near the edges the fit misses a point that is left out of it by about 3 meV, on average.", "The bands have a gap of 2.54 eV, against a gap of 1.44 eV in r²SCAN with spin–orbit coupling.", "Within 0.3 eV of their bottom, the conduction bands have minima at Γ (one valley).", "A null Seebeck coefficient at one doping is where the Fermi level would lie over 0.5 eV beyond the gap, which wasn't calculated."]}, "run_times": {"this_property": ["r²SCAN+SOC single point with band energies, 4 runs (9 atoms, 5×5×5 k-mesh): from 9 s (bands at 65 k-points) to 12 s (bands at 97 k-points) on 16 vCPUs (AMD EPYC), summing to 40 s.", "r²SCAN+SOC single point with band energies, 2 runs (9 atoms, 5×5×5 k-mesh): 16 s (bands at 9 k-points) and 25 s (bands at 13 k-points) on 4 vCPUs (Intel Xeon).", "Gaussian-process model of a hybrid's correction to the bands, 3 runs: 2 s each on 4 vCPUs (Intel Xeon), summing to 6 s.", "HSE06+SOC single point with band energies, 2 runs (9 atoms, 4×4×4 k-mesh, light settings): 40 s (bands at 12 k-points) and 68 s (bands at 18 k-points) on 16 vCPUs (AMD EPYC).", "BoltzTraP2, band interpolation and Boltzmann transport (9 atoms, 6 bands, 275 irreducible k-points): 8 s on 4 vCPUs (Intel Xeon).", "BoltzTraP2, band interpolation and search for valleys (9 atoms, 6 bands, 275 irreducible k-points): 5 s on 4 vCPUs (Intel Xeon).", "Together these used 43 vCPU-minutes."]}}